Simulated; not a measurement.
{"formula": "CsBr2F", "space_group": "P4/mmm", "property": "effective masses", "method": {"name": "r²SCAN+rVV10 without spin–orbit coupling or phonons, as the bare bands' conductivity masses, averaged over each edge's carriers at 300 K", "program": "The DFT code and BoltzTraP2 26.3.1", "known_error": "In our tests against HSE06 with spin–orbit coupling, r²SCAN's mean masses were 8% off for the electrons of 12 semiconductors and 13% off for the holes of nine, which were mostly too light."}, "notes": ["A carrier's mass is the harmonic mean over directions.", "The distance to the next band is the least at one k-point, among the states within 0.1 eV of the edge.", "The remaining notes are on the crystal's structure and ground state.", "The gap of a halide in r²SCAN+rVV10 is typically 25 to 35% too narrow, by our tests."], "caution": "Some of these results are doubtful; see the notes after them.", "structure": {"cell": {"a": 4.199, "c": 7.296}, "sites": [["Cs", "1a", 0, 0, 0], ["Br", "2h", 0.5, 0.5, 0.3378], ["F", "1c", 0.5, 0.5, 0]], "relaxed_in": "r²SCAN+rVV10", "starting_structure": "a calculated one from the Materials Project"}, "values": {"electron_mass_mₑ": 0.43, "electron_masses_by_direction_mₑ": {"in the ab plane": 2.9, "along c": 0.16}, "electron_density_of_states_mass_mₑ": 1.0, "effective_density_of_conduction_states_at_300_K_per_cm3": 2.5e+19, "conduction_bottom_at": "Z", "distance_to_the_next_conduction_band_eV": 3.42, "hole_mass_mₑ": 2.0, "hole_masses_by_direction_mₑ": {"in the ab plane": 2.0, "along c": 1.9}, "hole_density_of_states_mass_mₑ": 4.6, "effective_density_of_valence_states_at_300_K_per_cm3": 2.5e+20, "valence_top_at": "R", "distance_to_the_next_valence_band_eV": 0.0}, "ground_state": {"method": "r²SCAN+rVV10", "program": "dft", "energy_above_hull_meV_per_atom": 11, "magnetic_order": "none"}, "notes_on_the_results": {"notes": ["With spin–orbit coupling the valence top is at Z, so the holes' masses may differ from these."]}, "run_times": {"this_property": ["r²SCAN+rVV10 single point with band energies, 4 runs (4 atoms, 64 k-points): from 5 s (bands at 224 k-points) to 11 s (bands at 245 k-points) on 4 vCPUs (AMD EPYC), summing to 31 s.", "r²SCAN+rVV10 single point with band energies, 2 runs (4 atoms, 64 k-points, bands at 320 k-points): 5 to 6 s each on 16 vCPUs (AMD EPYC).", "BoltzTraP2, band interpolation and Boltzmann transport (4 atoms, 3 bands, 700 irreducible k-points): 22 s on 4 vCPUs (Intel Xeon).", "Together these used 6.5 vCPU-minutes."]}}